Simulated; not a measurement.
{"formula": "Cs2Gd6N2Te7", "space_group": "C2/m", "property": "band gap and magnetic moments under pressure", "method": {"name": "r²SCAN+rVV10, from cells of slightly less and more volume with the shape and atoms relaxed, at 0 K", "program": "dft", "known_error": "In our tests of r²SCAN on nine mostly stiff crystals without moments, the gap's dE/d ln V was on average 1.0 eV from the measured one and its dE/dP 7 meV per GPa, though a soft crystal's error per GPa can be many times that, and those tests say nothing of a magnet's slopes."}, "notes": ["The slopes leave out spin–orbit coupling, which can change them.", "The remaining notes are on the crystal's structure and ground state.", "Without spin–orbit coupling, a narrow gap in r²SCAN+rVV10 of a compound of Sb, Te, Hg or Tl can be too wide as well as too narrow.", "With spin–orbit coupling a gap in r²SCAN+rVV10 is usually too narrow, so it needn't be nearer the real one than the gap without.", "r²SCAN+rVV10 can choose the wrong magnetic order, or give one to a crystal that really has none."], "caution": "The crystal's structure or ground state is in some doubt; see the notes after the results.", "values": {"gap_slope_with_pressure_meV_per_GPa": -69.7, "gap_slope_with_log_volume_eV": 2.37, "least_direct_gap_slope_with_log_volume_eV": 2.0, "log_moment_slope_with_log_volume": 0.01, "hydrostatic_bulk_modulus_GPa": 34.0}, "structure": {"cell": {"a": 23.981, "b": 4.238, "c": 11.444, "beta": 103.71}, "sites": [["Cs", "4i", 0.0663, 0, 0.6974], ["Gd", "4i", 0.1648, 0, 0.391], ["Gd", "4i", 0.2158, 0, 0.13], ["Gd", "4i", 0.4098, 0, 0.8629], ["N", "4i", 0.1377, 0, 0.1956], ["Te", "2a", 0, 0, 0], ["Te", "4i", 0.2405, 0, 0.6623], ["Te", "4i", 0.3367, 0, 0.0584], ["Te", "4i", 0.4254, 0, 0.5952]], "relaxed_in": "r²SCAN+rVV10", "starting_structure": "a calculated one from the Open Quantum Materials Database"}, "ground_state": {"method": "r²SCAN+rVV10", "program": "dft", "energy_above_hull_meV_per_atom": 0, "band_gap_eV": 1.06, "band_gap_with_spin_orbit_eV": 0.93, "magnetic_order": "antiferromagnetic", "kind_of_order_is_decided_in_this_method": false}, "notes_on_the_results": {"notes": ["With 2% less and more volume (steps of 0.02 in ln V), and the shape and atoms relaxed, in the same magnetic order, the pressure changes by +0.71 and −0.65 GPa, which is a bulk modulus of 34.0 GPa. Each 1% of volume changes a by 0.47%, b by 0.28% and c by 0.31%, and the angles too.", "The r²SCAN+rVV10 gap changes by −48 meV when squeezed and by +47 meV when stretched, so dE/d ln V is 2.37 eV and dE/dP is −69.7 meV per GPa.", "The least direct gap changes by −40 meV when squeezed and by +40 meV when stretched, so its dE/d ln V is 2.00 eV and its dE/dP is −58.8 meV per GPa.", "The integral of the spin density's size, which is 2.55 μB per atom, changes by −0.01% when squeezed and by +0.01% when stretched, so d ln m/d ln V is 0.01.", "The remaining notes are on the crystal's structure and ground state.", "The magnetic order is undecided, since the lowest states are too close to rank with confidence.", "The gap depends on the order: in r²SCAN+rVV10 and on the same k-points, another state, with a net moment of 14.0 μB per formula unit, has a gap that is 0.11 eV narrower."]}, "run_times": {"this_property": ["r²SCAN+rVV10 relaxation in a fixed cell, 7 runs (17 atoms, 96 k-points, spin-polarised): from 2.1 min (3 steps) to 3.6 min (5 steps) on 16 vCPUs (AMD EPYC), summing to 20 min.", "r²SCAN+rVV10 single point with band energies, 3 runs (17 atoms, 96 k-points, bands at 31 k-points, spin-polarised): 60 to 73 s each on 16 vCPUs (AMD EPYC), summing to 3.3 min.", "Together these used 6.1 vCPU-hours."]}}